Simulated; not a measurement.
{"formula": "Ca3AsP", "space_group": "C2/c", "property": "spin–orbit splittings at the band edges", "method": {"name": "r²SCAN with spin–orbit coupling", "program": "dft", "known_error": "In our tests on 11 semiconductors with no atom heavier than tellurium, r²SCAN's split-off energies were typically 5% under the measured ones (in Carrier and Wei, arXiv:cond-mat/0403409), while its gaps are usually too narrow, and its spin splittings have had only one test against measurement (Sakano et al., arXiv:1205.3005)."}, "notes": ["The bands, and so the gap, were made self-consistent with spin–orbit coupling, with no atom moved.", "The crystal has an inversion, which with time reversal keeps every level twofold, so no band's spins are split.", "The remaining notes are on the crystal's structure and ground state.", "The gap in r²SCAN+rVV10 is typically 20 to 30% too narrow, by our tests."], "values": {"r²SCAN_gap_without_the_coupling_eV": 1.59, "r²SCAN_gap_with_the_coupling_eV": 1.58, "valence_top_at": "Γ", "conduction_bottom_at": "Γ", "valence_spin_splitting_meV": 0, "valence_spin_splitting_coefficient_α_eV_Å": 0, "conduction_spin_splitting_meV": 0, "conduction_spin_splitting_coefficient_α_eV_Å": 0}, "structure": {"cell": {"a": 14.839, "b": 10.415, "c": 7.48, "beta": 94.96}, "sites": [["Ca", "8f", 0.0839, 0.1313, 0.1084], ["Ca", "8f", 0.1187, 0.4657, 0.9621], ["Ca", "8f", 0.181, 0.1611, 0.6348], ["As", "4e", 0, 0.3577, 0.25], ["As", "4e", 0, 0.8913, 0.25], ["P", "8f", 0.2466, 0.4108, 0.7067]], "relaxed_in": "r²SCAN+rVV10", "starting_structure": "a calculated one from the Alexandria database"}, "ground_state": {"method": "r²SCAN+rVV10", "program": "dft", "energy_above_hull_meV_per_atom": 107, "magnetic_order": "none"}, "notes_on_the_results": {"notes": ["Without the coupling, neither edge is a threefold level that lies clear of the other bands, so no split-off energy is given.", "The remaining notes are on the crystal's structure and ground state.", "Another structure of this formula, one from Alexandria in space group P2_1/c, lies 71 meV per atom below the crystal."]}, "run_times": {"this_property": ["r²SCAN single point (20 atoms, 24 k-points): 14 s on 4 vCPUs (Intel Xeon).", "r²SCAN single point (20 atoms, 64 k-points): 9 s on 16 vCPUs (AMD EPYC).", "r²SCAN single point with band energies (20 atoms, 24 k-points, bands at 68 k-points): 25 s on 16 vCPUs (AMD EPYC).", "r²SCAN single point with band energies (20 atoms, 24 k-points, bands at 5 k-points): 15 s on 4 vCPUs (AMD EPYC).", "r²SCAN+SOC single point with band energies (20 atoms, 24 k-points, with a search for the band edges over many further k-points): 31 s on 16 vCPUs (AMD EPYC).", "Together these used 19 vCPU-minutes."]}}